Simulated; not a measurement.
{"formula": "VO2", "space_group": "C2/m", "property": "core-level binding energy in X-ray photoemission", "of": {"line": "O 1s"}, "method": {"name": "r²SCAN+U (U = 1 eV on V) without the valence electrons' spin–orbit coupling, with a core electron taken out of one atom in a supercell of 72 atoms, and the valence electrons relaxed (ΔSCF)", "program": "dft", "known_error": "We have set no line with a U against a measurement. Without one, r²SCAN's own energies in crystals with a gap were usually too high, by up to 1.3 eV for a 1s line and 3.8 for others."}, "notes": ["The spins were started in the crystal's ferromagnetic order.", "Counted from the valence band's top, an energy tells as much of that top as of the atom's charge, and a spectrum that is counted from the Fermi level would lie higher.", "The sites of O are numbered as the structure lists them, and a value without a site is the mean over its atoms.", "The energies are the calculation's own, with no measured line to set their scale. In the supercell, the DFT code's search for a lower state of the electrons was off. Satellites, vibrations and surfaces are left out.", "The remaining notes are on the crystal's structure and ground state.", "A real form can lie above another if it is made at high pressure or temperature. DFT can also misrank two forms, as r²SCAN puts rutile above anatase, and hcp Co above bcc.", "r²SCAN+U can choose the wrong magnetic order, or give one to a crystal that really has none.", "A U can give moments to a compound with one d electron that really has none, as it does the metal SrVO₃, and VO₂, whose ions really pair."], "caution": "The crystal's structure or ground state is in some doubt; see the notes after the results.", "structure": {"cell": {"a": 8.878, "b": 5.993, "c": 4.458, "beta": 90.48}, "sites": [["V", "4g", 0, 0.2396, 0], ["V", "4i", 0.2582, 0, 0.4866], ["O", "4i", 0.0972, 0, 0.7979], ["O", "4i", 0.3956, 0, 0.1997], ["O", "8j", 0.149, 0.2561, 0.2984]], "relaxed_in": "r²SCAN+U (U = 1 eV on V)", "starting_structure": "a calculated one from the Materials Project"}, "values": {"binding_energy_from_the_valence_band_top_eV": 528.71, "binding_energy_from_the_valence_band_top_by_site_eV": {"O1": 528.65, "O2": 528.81, "O3": 528.7}, "counted_from": "the valence band's top"}, "ground_state": {"method": "r²SCAN+U", "program": "dft", "energy_above_hull_meV_per_atom": 9, "magnetic_order": "ferromagnetic", "kind_of_order_is_decided_in_this_method": false}, "notes_on_the_results": {"notes": ["The hole leaves the supercell charged. The DFT code adds 0.22 eV for its periodic images, with the electrons' permittivity of 9.8 to 11.6 that it gives in PBEsol+U.", "The remaining notes are on the crystal's structure and ground state.", "The crystal lies 9 meV per atom above another structure of this formula, one from our own calculations in space group P2_1/c.", "The magnetic order is undecided, since the lowest states are too close to rank with confidence.", "The gap depends on the order: in r²SCAN+U and on the same k-points, another state, with opposed spins and no net moment, has a gap that is 0.49 eV wider."]}, "run_times": {"this_property": ["r²SCAN+U single point (12 atoms, 96 k-points, spin-polarised): 15 s on 4 vCPUs (AMD EPYC).", "r²SCAN+U single point (12 atoms, 216 k-points, spin-polarised): 8 s on 16 vCPUs (AMD EPYC).", "PBEsol+U DFPT permittivity and Born charges with their ground state (12 atoms, 256 k-points, 512-point k-mesh for the field's response in a reduced basis, 1,024-point k-mesh for the sum of the electric susceptibility, spin-polarised): 2.8 min on 16 vCPUs (AMD EPYC).", "pydefect, image-charge correction: 2 s on 4 vCPUs (Intel Xeon).", "r²SCAN+U ΔSCF core-level binding energy from a ground state and a core-hole run, 3 runs (72 atoms, 16 k-points, spin-polarised): 4.5 to 5.9 min each on 16 vCPUs (AMD EPYC), summing to 16 min.", "r²SCAN single point (12 atoms, 96 k-points, spin-polarised): 23 s on 4 vCPUs (AMD EPYC).", "r²SCAN ΔSCF core-level binding energy from a ground state and a core-hole run, 3 runs (72 atoms, 36 k-points, spin-polarised): 5.8 to 7.2 min each on 16 vCPUs (AMD EPYC), summing to 20 min.", "Together these used 10 vCPU-hours."]}}